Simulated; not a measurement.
{"formula": "KNpO3", "space_group": "Pnma", "property": "band gap", "method": {"name": "HSE06, without phonons or spin–orbit coupling", "program": "dft", "known_error": "We have no test on such magnets, and in our tests on four magnetic dioxides of actinides HSE06 missed the measured gap by 0.3 eV on average."}, "notes": ["Spin–orbit coupling, which is left out, splits a partly filled f shell, and may change this gap markedly.", "The remaining notes are on the crystal's structure and ground state.", "A partly filled 5f shell has several states in r²SCAN, and a calculation can end in one that is up to 0.1 eV per atom above the lowest, with another gap and another ranking of the magnetic orders.", "The ground state's moments on neptunium are the spins alone, without the orbital moments that spin–orbit coupling brings. The real moments on neptunium, and their order, may be quite different, or they may vanish.", "r²SCAN puts the filled 5f levels of neptunium too high and the empty ones too low, so the real gap may be much wider than r²SCAN's, as it was by 1.5 to 2 eV in our tests of three dioxides.", "r²SCAN can choose the wrong magnetic order, or give one to a crystal that really has none."], "values": {"band_gap_eV": 2.72, "gap_type": "direct", "valence_top_at": "Γ", "conduction_bottom_at": "Γ", "least_direct_gap_eV": 2.72, "band_gap_with_spin_orbit_eV": null}, "structure": {"cell": {"a": 6.075, "b": 8.58, "c": 6.084}, "sites": [["K", "4c", 0.0008, 0.25, 0.4991], ["Np", "4a", 0, 0, 0], ["O", "4c", 0.499, 0.25, 0.5218], ["O", "8d", 0.2376, 0.5123, 0.7693]], "relaxed_in": "r²SCAN", "starting_structure": "a calculated one from the Open Quantum Materials Database"}, "ground_state": {"method": "r²SCAN", "program": "dft", "energy_above_hull_meV_per_atom": 18, "band_gap_eV": 0.94, "band_gap_with_spin_orbit_eV": 0.76, "magnetic_order": "ferromagnetic"}, "notes_on_the_results": {"notes": ["Both edges belong to the majority spin.", "HSE06 with spin–orbit coupling isn't set up here for magnets. The change that the coupling makes in r²SCAN would leave a gap of 2.54 eV, but what it does to this partly filled shell there needn't hold in HSE06."]}, "run_times": {"this_property": ["HSE06 single point with band energies, 2 runs (20 atoms, 24 k-points, bands at 5 k-points, spin-polarised): 6.0 to 11 min each on 16 vCPUs (Intel Xeon).", "PBEsol+U single point, 3 runs (20 atoms, 8 k-points, spin-polarised): 18 to 93 s each on 4 vCPUs (Intel Xeon), summing to 2.4 min.", "PBEsol+U search for the lowest filling of the orbitals (20 atoms, 8 k-points, spin-polarised, light settings): 2.7 min on 4 vCPUs (Intel Xeon).", "Together these used 4.8 vCPU-hours."]}}